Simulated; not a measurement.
{"formula": "Li4CaCu3F12", "space_group": "Im-3", "property": "relaxed structure and formation energy", "method": {"name": "r²SCAN+U (U = 3 eV on Cu)", "program": "dft", "known_error": "On oxides, oxysalts and halides of mono- and divalent Cu in our tests, each left out of the fit of its elements' energies, it missed measured formation enthalpies by 0.02 eV per atom on average. Its competing phases and elements may have used any of our builds. Put on one zero, their energies agreed within 0.13 meV per atom in nine of ten, but about one magnetic run in fifty ended in another state."}, "notes": ["A learned potential took the relaxation's first steps, and DFT finished it. No distortion of lower symmetry was looked for, except any that an order of spins or orbitals brings, so the crystal may be unstable against one.", "The hull is built from a list of measured and predicted phases of these elements, in the same method. Most of those were relaxed by a learned potential and then loosely by DFT, which in a few left the potential's cell as it was.", "The energies of the metals with a U, and of O₂, F₂ and Cl₂, each have a shift that is fitted to measured formation enthalpies.", "The formation energy is relative to bcc Li, fcc Ca, Cu's fitted energy and F₂'s fitted energy.", "Our list of phases has no other structure of this formula, so none was compared.", "In our tests on five chlorides and bromides, the gap in r²SCAN with a U was up to 1.5 eV too narrow. We have tested no fluoride, whose gap may be several eV too narrow.", "r²SCAN+U can choose the wrong magnetic order, or give one to a crystal that really has none."], "caution": "Some of these results are doubtful; see the notes after them.", "structure": {"cell": {"a": 7.324}, "sites": [["Li", "8c", 0.25, 0.25, 0.25], ["Ca", "2a", 0, 0, 0], ["Cu", "6b", 0, 0.5, 0.5], ["F", "24g", 0, 0.1731, 0.3061]], "relaxed_in": "r²SCAN+U (U = 3 eV on Cu)", "before_relaxation": {"source": "a calculated one from the Alexandria database", "space_group": "Im-3", "cell": {"a": 7.478}, "sites": [["Li", "8c", 0.25, 0.25, 0.25], ["Ca", "2a", 0, 0, 0], ["Cu", "6b", 0, 0.5, 0.5], ["F", "24g", 0, 0.1698, 0.3063]]}}, "values": {"formation_energy_eV_per_atom": -2.754, "energy_above_hull_meV_per_atom": 9, "band_gap_eV": 3.67, "gap_is_direct": false, "least_direct_gap_eV": 4.01, "density_g_per_cm3": 4.11, "volume_Å3_per_atom": 9.82, "magnetic_order": "ferromagnetic", "kind_of_order_is_decided_in_this_method": false, "net_moment_μB_per_formula_unit": 3.0, "dimensions_of_bonding": 3, "is_polar": false, "nearest_neighbours_Å": {"Cu–F": 1.9, "Li–F": 1.96, "Ca–F": 2.58}, "neighbours": {"Li": "6 F at 1.96 Å [LiF₆ octahedron]", "Ca": "12 F at 2.58 Å [CaF₁₂ icosahedron]", "Cu": "4 F at 1.90 Å [CuF₄ square, angles 84 to 96°]", "F": "1 Cu at 1.90 Å, 2 Li at 1.96 Å and 1 Ca at 2.58 Å"}, "shortest_distances_of_other_pairs_Å": {"Li–Ca": 3.17, "Li–Cu": 3.17, "Li–Li": 3.66, "Ca–Cu": 3.66, "Cu–Cu": 3.66}, "lowest_mixture_of_other_formulas": [{"formula": "LiF", "space_group": "Fm-3m", "share_of_atoms": 0.4, "formation_energy_eV_per_atom": -3.182, "structure_is_from": "the Materials Project"}, {"formula": "CuF2", "space_group": "P2_1/c", "share_of_atoms": 0.3, "formation_energy_eV_per_atom": -1.878, "structure_is_from": "the Materials Project"}, {"formula": "CaCuF4", "space_group": "I4/mcm", "share_of_atoms": 0.3, "formation_energy_eV_per_atom": -3.088, "structure_is_from": "the Materials Project"}], "energy_above_that_mixture_meV_per_atom": 9}, "notes_on_the_results": {"notes": ["The lowest orders that were compared lie within 1 meV per magnetic atom of each other, so in this method the crystal would order only below about 10 K, if at all, unless other pairs of spins couple more strongly.", "Through its 6 F, Li shares faces with 2 Ca, and corners with 6 Li (Li–F–Li 138°) and 6 Cu. Through its 12 F, Ca shares faces with 8 Li, and edges with 6 Cu. Through its 4 F, Cu shares edges with 2 Ca, and corners with 8 Li.", "The magnetic order is undecided, since the lowest states are too close to rank with confidence.", "Occupations of the d shells' natural orbitals, out of 1 for each spin, with U = 3 eV on Cu: Cu, majority 1.00 × 3, 0.99 × 2 and minority 1.00 × 3, 0.98, 0.24.", "The electrons with a U may settle in several states, and this is the lowest that a search found in this cell.", "The band gap runs from the top of the valence bands at a point near k = (0.75, 0, 0.17) in the majority spin to the bottom of the conduction bands at H in the other. At their nearest, the two edges' k-points lie 0.26 Å⁻¹ apart. The least direct gap within one spin lies at a point near k = (0.33, 0, 0). Here k is in the reciprocal axes of the conventional cell."]}, "run_times": {"relaxation_and_ground_state": ["The learned potential PET-MAD, first guess at the structure, which DFT may not use (20 atoms): 18 s on 4 vCPUs (AMD EPYC).", "r²SCAN+U single point, 9 runs: from 10 s (20 atoms, 4×4×4 k-mesh, light settings) to 34 s (20 atoms, 6×6×6 k-mesh, spin-polarised) on 4 vCPUs (Intel Xeon), summing to 3.0 min.", "r²SCAN+U single point, 3 runs (spin-polarised): from 6 s (40 atoms, 32 k-points, light settings) to 8 s (20 atoms, 6×6×6 k-mesh) on 16 vCPUs (AMD EPYC), summing to 20 s.", "r²SCAN+U search for the lowest filling of the orbitals, 2 runs (20 atoms, 3×3×3 k-mesh, spin-polarised, light settings): 15 to 19 s each on 4 vCPUs (Intel Xeon).", "r²SCAN+U relaxation (20 atoms, 4×4×4 k-mesh, spin-polarised, 6 steps): 11 s on 16 vCPUs (Intel Xeon).", "r²SCAN+U single point with band energies, 3 runs (20 atoms, 6×6×6 k-mesh, spin-polarised): from 5 s (bands at 24 k-points) to 7 s (bands at 26 k-points) on 16 vCPUs (AMD EPYC), summing to 17 s.", "Together these used 28 vCPU-minutes."]}}